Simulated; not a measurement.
{"formula": "Pd(NO3)2", "space_group": "P2_1/c", "property": "point defect", "of": {"defect": "O vacancy", "site": ["O", "4e", 0.3315, 0.1919, 0.9614]}, "method": {"name": "HSE06 supercell at one k-point, with the atoms held where r²SCAN+rVV10 left them after a search in PBEsol, and corrected for its size", "program": "VASP 6.6.1, with our DFT code for the band gap and the permittivities, and pydefect 0.10.1 for the correction", "known_error": "Seven anion vacancies' levels were 0.5 eV from measured ones on average."}, "notes": ["Only the nearest neighbours are listed, so longer bonds may be left out.", "The remaining notes are on the crystal's structure and ground state.", "In our tests on compounds of Rh, Ir, Pd, Pt or Au with oxygen or a halogen, the gap in r²SCAN+rVV10 was typically 30 to 50% narrower than HSE06's, which may itself be too wide."], "caution": "Some of these results are doubtful; see the notes after them.", "values": {"host_band_gap_eV": 3.54, "stable_charges": [0, -1], "transition_levels": [{"charges": "0/-1", "above_valence_band_eV": 3.3, "below_conduction_band_eV": 0.24}]}, "structure": {"cell": {"a": 4.61, "b": 5.93, "c": 8.138, "beta": 108.53}, "sites": [["Pd", "2a", 0, 0, 0], ["N", "4e", 0.2939, 0.1848, 0.328], ["O", "4e", 0.031, 0.1935, 0.2099], ["O", "4e", 0.3315, 0.1919, 0.9614], ["O", "4e", 0.5015, 0.0684, 0.3171]], "relaxed_in": "r²SCAN+rVV10", "starting_structure": "a calculated one from the Materials Project"}, "ground_state": {"method": "r²SCAN+rVV10", "program": "our DFT code", "energy_above_hull_meV_per_atom": 0, "magnetic_order": "none"}, "notes_on_the_results": {"notes": ["Charges from +2 to −2 were calculated, in a supercell of 72 atoms whose images lie 10.1 Å apart. There, at one mean-value k-point, away from Γ, VASP relaxed nine defect structures with PBEsol, and then, with r²SCAN+rVV10, the best at each charge that the defect held. A relaxation stops, often at its first step in the second functional, once it is predicted to gain under 4 meV more in the first or 8 meV in the second, and that gain is counted. One that runs out of steps may have up to 50 meV left. The size correction (after Kumagai and Oba) uses a static permittivity of 3.7 to 6.5 by axis. Of two sites it is on the one that is lowest at a charge of +2, by 0.26 eV in PBEsol. Its other charges were started only there, and on another site its levels may differ.", "VASP then ran HSE06 on two of the defect's structures and on the perfect cell, with the atoms held. Those are the states that were stable in r²SCAN or might become so, and the hybrid hasn't tested any other charge. The valence-band top is the perfect cell's highest level, moved by r²SCAN's step from its k-point to the true top, and the gap of 3.5 eV is HSE06's by our DFT code.", "As the Fermi level rises through the gap, the defect's charge goes from 0 to −1. (0/−1) lies 3.30 eV above the valence-band top and 0.24 eV below the conduction-band bottom. No positive state was found to be stable in the gap.", "Counting from the valence-band top, the study from r²SCAN+rVV10's energies, in the same gap, has (0/−1) at 2.87 eV.", "At a charge of 0, one O atom nearby moves 1.0 Å, to lie between two empty sites, and then has 1 N at 1.21 Å. At a charge of −1, with one unpaired electron and 79% of the atoms' spin on two Pd, one O atom nearby moves 1.0 Å, to lie between two empty sites, and then has 1 N at 1.22 Å.", "At a charge of −1, HSE06 leaves a force of 1.0 eV/Å, net of any in the perfect cell, on an atom, so that state might gain up to some tenths of an eV by relaxing.", "It didn't settle on every site, so a lower one may have been missed.", "In the study in r²SCAN, the last electron at a charge of −1 is bound hardly more deeply, if at all, than one that traps itself in the perfect crystal, which gains 0.65 eV with its self-interaction avoided. So it may belong or pass to the host, and that charge may not be stable. In such a compound of Pd, HSE06's gap may be too wide as well as too narrow, and the levels' depths err with it."]}, "run_times": {"this_property": ["Our DFT code, r²SCAN single point (18 atoms, 54 k-points): 7 s on 4 vCPUs (AMD EPYC).", "Our DFT code, r²SCAN single point (18 atoms, 200 k-points): 8 s on 16 vCPUs (AMD EPYC).", "Our DFT code, r²SCAN single point with band energies (18 atoms, 54 k-points, bands at 101 k-points): 7 s on 16 vCPUs (AMD EPYC).", "Our DFT code, r²SCAN single point with band energies, 2 runs (18 atoms): 6 s (54 k-points, bands at 11 k-points) and 11 s (96 k-points, bands at 4 k-points) on 4 vCPUs (AMD EPYC).", "Our DFT code, HSE06 single point with band energies (18 atoms, 54 k-points, bands at 1 k-point): 55 s on 16 vCPUs (AMD EPYC).", "Our DFT code, r²SCAN DFPT Γ-point phonons, permittivity and Born charges with their ground state (18 atoms, 72 k-points, further k-points of its own for the field's response): 49 s on 16 vCPUs (AMD EPYC).", "pydefect, finite-size charge corrections, 9 runs: 2 to 3 s each on 4 vCPUs (AMD EPYC), summing to 23 s.", "Its runs, timed or not, include those on the perfect crystal, and the semilocal search for the defect's structures."]}}